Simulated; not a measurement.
{"property": "hyperfine couplings of a paramagnetic defect, as ESR and ENDOR would see them", "host": "4H-SiC", "formula": "SiC", "defect": "Be on a site of Si next to Cl on a site of C", "symbol": "Be_Si–Cl_C", "charge": 0, "spin_S": "1/2", "lies_on": "the hexagonal site of C and the quasi-cubic site of Si", "method": "Every coupling is calculated by DFT, and not measured, in the plane-wave PAW program VASP 6.6.1 (a patched build), with the tensors as in Szász, Hornos, Marsman and Gali (Phys. Rev. B 88, 075202). Each is under its method's name: the screened hybrid HSE06; DD-PBE0, an unscreened hybrid with a share of 1/ε∞ = 0.151 of exact exchange (with ε∞ from r²SCAN in our DFT code); the meta-GGA r²SCAN; or the GGA PBEsol. With less exact exchange a trapped carrier tends to spread further. The cell has 160 sites, on r²SCAN's lattice from our DFT code, with the Γ point alone, a cutoff of 400 eV and the PAW files Be_sv, C, Cl_GW and Si_GW. The starting structure and the spin came from an earlier search over sites, shapes and spins, in r²SCAN and HSE06 in our DFT code. HSE06 relaxed it at that spin, aiming at forces under 0.05 eV/Å. Each method was then made self-consistent at that one structure and spin, from HSE06's orbitals. To show the one k-point's error, which is probably smaller in the hybrids, PBEsol was also run on a 2×2×2 Monkhorst–Pack mesh. The contact term includes VASP's perturbative term for the core's polarisation at C, which VASP finds with a GGA's potential in every method. It leaves out the frozen core's polarisation at Cl and Si. The calculation is scalar-relativistic, with no spin–orbit coupling, and so has no g shift and no orbital term. It has no vibrations either. Nuclear spins, moments and abundances are from EasySpin's table, after Stone (IAEA INDC(NDS)-0658 and 0650).", "lab_check": "For nuclei other than transition-metal guests' own, the method passed its check against 73 measured couplings of 45 centres: HSE06's median error in a coupling's size was 7%, with 65 within 30%. DD-PBE0's was 7%, r²SCAN's 10% and PBEsol's 19%. HSE06's median error in 16 measured quadrupole couplings' sizes was 8%, and 58 of 71 centres had the point group of their source's model. Signs weren't checked, and many of the measured values were read from abstracts or from others' tables. Another 8 measured centres have no finished calculation.", "known_error": "In tests in HSE06 on a few centres, the largest coupling of the atom with the most spin changed by up to 7% in a cell twice as large (5 centres, in SiC, AlN, Si₃N₄ and HfO₂), by up to 3% with a higher cutoff and finer grids (9 centres), and by under 1% when relaxed further (10). In the first two of those tests, weaker couplings changed by up to 11% and 6%. All of those were at the Γ point. For five more centres in smaller cells of InGaZnO₄, In₂O₃ and ZnO, three of them at a mean-value point, the higher cutoff and finer grids changed none by over 4%. In narrower gaps the spin reaches further, and the errors are larger: for Se⁺ in Si, in PBEsol, 512 sites on a mesh changed the nearest Si's coupling by about 20%, and a weaker one by over a factor of two. Each PAW file was tested on a few small radicals or free ions, against all-electron X2C in PySCF in the same functional, with the coupling's operator by our own code. Each isotope below has VASP's error in a for the worst test with s-like spin, and for the worst with pure p or d spin, whose a comes from polarisation alone, where there was such a test. Those errors are percentages of the all-electron HSE06 value, and a positive one lies on the side away from zero. With p or d spin, much of r²SCAN's and PBEsol's difference from HSE06 in a is this error in the core's treatment, so b and the atoms' spins compare the functionals more fairly. The field gradients weren't tested in that way. Quadrupole couplings of B, Zn, Ga, Ge and In may be somewhat off. Searching 61 defects again, with three times the random moves, found a lower state at 7 of their 183 stable charges (4%).", "definitions": "Couplings are for H = S·A·I, with the state's whole spin S, and include the sign of the isotope's magnetic moment. The isotropic part a is the contact term. The axial part b is half of the dipolar principal value of largest size, so an axial tensor has a + 2b along its axis and a − b across it. At g = 2, 28.0 MHz splits a line by 1 mT. Vzz is the electric field gradient's principal value of largest size, and η is |Vxx − Vyy|/|Vzz|. In the methods other than HSE06, b and Vzz are from the principal values whose axes lie nearest to HSE06's. An atom's spin is the net spin, in electrons, of all the space that is nearer to it than to any other atom, so a vacancy's is shared among its neighbours. The parts by angular momentum are those within its PAW sphere, which misses much of a diffuse orbital and can take in some of a neighbour's. Places are in Å from the defect's middle. They and the axes are in the Cartesian frame of the primitive cell below. A small v is a vacancy.", "notes": ["The quadrupole coupling of Be may be somewhat too large, through its PAW file.", "In r²SCAN the a of Be is a little rough. "], "structure_in_HSE06": {"in_words": "One Be lies 0.41 Å from a 4-fold site of Si, with 3 C at 1.80 to 1.81 Å and 1 Cl at 2.23 Å. One Cl lies on a 4-fold site of C, with 3 Si at 2.21 to 2.50 Å and 1 Be at 2.23 Å. Those two atoms are 2.23 Å apart.", "atoms_as_element_x_y_z_spin": ["Be -0.91 -0.52 0.37 0.00", "Cl 0.91 0.52 -0.37 0.02", "C -0.59 -2.13 -0.39 0.00", "C -2.14 0.56 -0.39 0.00", "C -0.59 -0.34 2.15 0.00", "Si 2.75 -0.48 0.34 0.02", "Si 0.95 0.55 -2.59 0.00", "Si 0.96 2.89 0.44 0.32"]}, "spin_on_all_atoms_by_element": {"HSE06": {"Be": 0.0, "C": 0.28, "Cl": 0.02, "Si": 0.7}, "DD-PBE0": {"Be": 0.0, "C": 0.28, "Cl": 0.02, "Si": 0.7}, "r²SCAN": {"Be": 0.0, "C": 0.28, "Cl": 0.02, "Si": 0.7}, "PBEsol": {"Be": 0.0, "C": 0.29, "Cl": 0.02, "Si": 0.68}, "PBEsol on the mesh": {"Be": 0.01, "C": 0.32, "Cl": 0.02, "Si": 0.66}}, "isotopes": {"³⁵Cl": {"I": "3/2", "γ/2π_MHz/T": 4.177, "Q_barn": -0.0817, "natural_abundance_percent": 75.78, "tests_on_radicals": {"with s-like spin": {"all_electron_a_in_HSE06_MHz": 75.1, "VASP's_error_percent": {"HSE06": 2, "r²SCAN": -10, "PBEsol": 9}}, "with pure p spin": {"all_electron_a_in_HSE06_MHz": -17.0, "VASP's_error_percent": {"HSE06": -28, "r²SCAN": 82, "PBEsol": -97}}, "VASP's_error_in_b_in_HSE06_percent": 0}}, "⁹Be": {"I": "3/2", "γ/2π_MHz/T": -5.983, "Q_barn": 0.0529, "natural_abundance_percent": 100.0, "tests_on_radicals": {"with s-like spin": {"all_electron_a_in_HSE06_MHz": -180, "VASP's_error_percent": {"HSE06": 0, "r²SCAN": -8, "PBEsol": 1}}, "VASP's_error_in_b_in_HSE06_percent": -4}}, "²⁹Si": {"I": "1/2", "γ/2π_MHz/T": -8.465, "natural_abundance_percent": 4.6832, "tests_on_radicals": {"with s-like spin": {"all_electron_a_in_HSE06_MHz": -416, "VASP's_error_percent": {"HSE06": 1, "r²SCAN": -5, "PBEsol": 2}}, "with pure p spin": {"all_electron_a_in_HSE06_MHz": -145, "VASP's_error_percent": {"HSE06": 3, "r²SCAN": -15, "PBEsol": 8}}, "VASP's_error_in_b_in_HSE06_percent": -1}}, "¹³C": {"I": "1/2", "γ/2π_MHz/T": 10.708, "natural_abundance_percent": 1.07, "tests_on_radicals": {"with s-like spin": {"all_electron_a_in_HSE06_MHz": 288, "VASP's_error_percent": {"HSE06": 1, "r²SCAN": 9, "PBEsol": 5}}, "with pure p spin": {"all_electron_a_in_HSE06_MHz": 83.2, "VASP's_error_percent": {"HSE06": 5, "r²SCAN": 40, "PBEsol": 19}}, "VASP's_error_in_b_in_HSE06_percent": 3}}}, "about_the_shells": "No symmetry was imposed on the runs. The approximate point group has those of the crystal's operations that keep the nearby atoms within 0.07 Å (0.2 Å in a flexible network, if its bonds match), and the main spins and their couplings within 15%, in HSE06 or on a mesh if one was run. Spins and tensors are averaged over it, since the supercell and its k-point often have less symmetry than the defect. Where they split like nuclei by more than that, the group found is too low. A shell is the nuclei of one element that lie about as far from the defect's middle and whose principal values match within about 5% of the largest, by symmetry or by chance. Its values are their mean, and its place, neighbours and axis are those of one of them. Only the defect's own atoms, those with the most spin and the most strongly coupled are given, and none that lies nearly as close to the defect's image in the next cell. The values are for one frozen structure, whose spin can be gathered on fewer atoms than ESR finds. A real centre that hops or tunnels between like distortions shows their average, and one on another of the host's sites may differ.", "approximate_point_group": "C1", "shells": [{"nucleus": "³⁵Cl", "count": 1, "role": "the defect's own", "place_Å": "0.91 0.52 -0.37", "from_the_nearest_atom_with_the_most_spin_Å": 2.5, "neighbours": "3 Si at 2.21 to 2.50 Å and 1 Be at 2.23 Å", "spin_on_each_atom": {"HSE06": 0.02, "DD-PBE0": 0.02, "r²SCAN": 0.019, "PBEsol": 0.02, "PBEsol on the mesh": 0.02}, "spin_in_its_sphere_in_HSE06": {"s": 0.005, "p": 0.007, "d": 0.002}, "isotropic_a_MHz": {"HSE06": 50.3, "DD-PBE0": 52.1, "r²SCAN": 47.8, "PBEsol": 56.7, "PBEsol on the mesh": 46.9}, "axial_b_MHz": {"HSE06": 2.13, "DD-PBE0": 2.12, "r²SCAN": 2.02, "PBEsol": 2.06, "PBEsol on the mesh": 1.93}, "principal_values_in_HSE06_MHz": [54.6, 48.7, 47.7], "axis_of_b_in_HSE06": "0.36 0.65 0.67", "quadrupole_coupling_eQVzz/h_MHz": {"HSE06": 17.3, "DD-PBE0": 17.1, "r²SCAN": 16.9, "PBEsol": 16.1, "PBEsol on the mesh": 16.4}, "η_in_HSE06": 0.93}, {"nucleus": "⁹Be", "count": 1, "role": "the defect's own", "place_Å": "-0.91 -0.52 0.37", "from_the_nearest_atom_with_the_most_spin_Å": 3.89, "neighbours": "3 C at 1.80 to 1.81 Å and 1 Cl at 2.23 Å", "spin_on_each_atom": {"HSE06": 0.003, "DD-PBE0": 0.004, "r²SCAN": 0.003, "PBEsol": 0.004, "PBEsol on the mesh": 0.005}, "spin_in_its_sphere_in_HSE06": {"p": 0.001}, "isotropic_a_MHz": {"HSE06": -0.01, "DD-PBE0": -0.03, "r²SCAN": -0.02, "PBEsol": -0.06, "PBEsol on the mesh": -0.09}, "axial_b_MHz": {"HSE06": -0.1, "DD-PBE0": -0.1, "r²SCAN": -0.1, "PBEsol": -0.1, "PBEsol on the mesh": -0.1}, "principal_values_in_HSE06_MHz": [-0.21, 0.11, 0.07], "axis_of_b_in_HSE06": "0.62 0.78 -0.06", "quadrupole_coupling_eQVzz/h_MHz": {"HSE06": 2.07, "DD-PBE0": 2.05, "r²SCAN": 2.02, "PBEsol": 1.98, "PBEsol on the mesh": 1.97}, "η_in_HSE06": 0.08}, {"nucleus": "²⁹Si", "count": 1, "role": "the one with the most spin in HSE06", "place_Å": "0.96 2.89 0.44", "neighbours": "3 C at 1.83 Å, 1 Cl at 2.50 Å and 3 Si at 2.63 to 2.65 Å", "spin_on_each_atom": {"HSE06": 0.32, "DD-PBE0": 0.304, "r²SCAN": 0.319, "PBEsol": 0.258, "PBEsol on the mesh": 0.269}, "spin_in_its_sphere_in_HSE06": {"s": 0.014, "p": 0.135, "d": 0.014}, "isotropic_a_MHz": {"HSE06": -105, "DD-PBE0": -95.3, "r²SCAN": -124, "PBEsol": -79.4, "PBEsol on the mesh": -85.3}, "axial_b_MHz": {"HSE06": -45.9, "DD-PBE0": -44.1, "r²SCAN": -44.7, "PBEsol": -38.2, "PBEsol on the mesh": -39.7}, "principal_values_in_HSE06_MHz": [-197, -59.6, -59.5], "axis_of_b_in_HSE06": "0.01 0.94 0.34"}, {"nucleus": "²⁹Si", "count": 1, "caution": "Some of these results are doubtful; see the notes after them.", "place_Å": "-0.57 5.02 0.25", "from_the_nearest_atom_with_the_most_spin_Å": 2.63, "neighbours": "4 C at 1.88 to 1.89 Å and 1 Si at 2.63 Å", "spin_on_each_atom": {"HSE06": 0.058, "DD-PBE0": 0.057, "r²SCAN": 0.056, "PBEsol": 0.052, "PBEsol on the mesh": 0.05}, "spin_in_its_sphere_in_HSE06": {"s": 0.004, "p": 0.003, "d": 0.014}, "isotropic_a_MHz": {"HSE06": -37.8, "DD-PBE0": -39.3, "r²SCAN": -35.1, "PBEsol": -44.0, "PBEsol on the mesh": -25.0}, "axial_b_MHz": {"HSE06": -1.45, "DD-PBE0": -1.48, "r²SCAN": -1.36, "PBEsol": -1.52, "PBEsol on the mesh": -1.39}, "principal_values_in_HSE06_MHz": [-40.6, -36.4, -36.2], "axis_of_b_in_HSE06": "0.83 -0.06 0.55", "notes_on_the_results": {"caution": ["Between the one k-point and the mesh, PBEsol differs by over a third in this shell's largest hyperfine coupling, so every method is rough there."]}}, {"nucleus": "¹³C", "count": 1, "place_Å": "0.96 2.33 2.19", "from_the_nearest_atom_with_the_most_spin_Å": 1.83, "neighbours": "4 Si at 1.83 to 1.90 Å", "spin_on_each_atom": {"HSE06": 0.032, "DD-PBE0": 0.031, "r²SCAN": 0.03, "PBEsol": 0.031, "PBEsol on the mesh": 0.032}, "spin_in_its_sphere_in_HSE06": {"s": 0.003, "p": 0.005}, "isotropic_a_MHz": {"HSE06": 25.9, "DD-PBE0": 25.4, "r²SCAN": 29.4, "PBEsol": 23.6, "PBEsol on the mesh": 20.2}, "core's_part_of_a_in_HSE06_MHz": -0.34, "axial_b_MHz": {"HSE06": 2.14, "DD-PBE0": 2.05, "r²SCAN": 2.19, "PBEsol": 1.84, "PBEsol on the mesh": 2.12}, "principal_values_in_HSE06_MHz": [30.1, 23.8, 23.6], "axis_of_b_in_HSE06": "0.03 0.97 -0.25"}, {"nucleus": "¹³C", "count": 1, "place_Å": "-2.12 5.89 -0.38", "from_the_nearest_atom_with_the_most_spin_Å": 4.38, "neighbours": "4 Si at 1.86 to 1.90 Å", "spin_on_each_atom": {"HSE06": 0.013, "DD-PBE0": 0.013, "r²SCAN": 0.013, "PBEsol": 0.013, "PBEsol on the mesh": 0.015}, "spin_in_its_sphere_in_HSE06": {"s": 0.004, "p": 0.005}, "isotropic_a_MHz": {"HSE06": 26.9, "DD-PBE0": 27.8, "r²SCAN": 26.9, "PBEsol": 29.7, "PBEsol on the mesh": 23.8}, "core's_part_of_a_in_HSE06_MHz": -0.22, "axial_b_MHz": {"HSE06": 0.99, "DD-PBE0": 0.96, "r²SCAN": 0.98, "PBEsol": 0.84, "PBEsol on the mesh": 1.2}, "principal_values_in_HSE06_MHz": [28.8, 26.0, 25.8], "axis_of_b_in_HSE06": "0.71 -0.33 0.63"}, {"nucleus": "¹³C", "count": 1, "place_Å": "0.96 4.12 4.66", "from_the_nearest_atom_with_the_most_spin_Å": 4.4, "neighbours": "4 Si at 1.88 to 1.90 Å", "spin_on_each_atom": {"HSE06": 0.016, "DD-PBE0": 0.016, "r²SCAN": 0.016, "PBEsol": 0.015, "PBEsol on the mesh": 0.018}, "spin_in_its_sphere_in_HSE06": {"s": 0.004, "p": 0.008}, "isotropic_a_MHz": {"HSE06": 25.0, "DD-PBE0": 24.8, "r²SCAN": 25.2, "PBEsol": 24.1, "PBEsol on the mesh": 23.5}, "core's_part_of_a_in_HSE06_MHz": -1.04, "axial_b_MHz": {"HSE06": 1.55, "DD-PBE0": 1.52, "r²SCAN": 1.54, "PBEsol": 1.42, "PBEsol on the mesh": 1.69}, "principal_values_in_HSE06_MHz": [28.1, 23.5, 23.4], "axis_of_b_in_HSE06": "0.01 0.07 1.00"}, {"nucleus": "¹³C", "count": 1, "place_Å": "2.54 3.25 -0.40", "from_the_nearest_atom_with_the_most_spin_Å": 1.83, "neighbours": "4 Si at 1.83 to 1.90 Å", "spin_on_each_atom": {"HSE06": 0.03, "DD-PBE0": 0.03, "r²SCAN": 0.029, "PBEsol": 0.029, "PBEsol on the mesh": 0.03}, "spin_in_its_sphere_in_HSE06": {"s": 0.003, "p": 0.006}, "isotropic_a_MHz": {"PBEsol": 22.1, "PBEsol on the mesh": 14.6}, "core's_part_of_a_in_HSE06_MHz": -0.75, "axial_b_MHz": {"HSE06": 2.33, "DD-PBE0": 2.23, "r²SCAN": 2.41, "PBEsol": 1.98, "PBEsol on the mesh": 2.33}, "principal_values_in_HSE06_MHz": [27.5, 20.6, 20.4], "axis_of_b_in_HSE06": "-0.51 0.61 0.61"}], "agreement_between_methods": {"about": "Each is against HSE06. The overlap is 1 − Σ|s − s′|/Σ(|s| + |s′|) over all atoms, and is 1 where their spins are the same. The counts and the mean are over the shells above that have a principal value of 5 MHz or more in HSE06, and the mean is of the changes' sizes, in the principal value whose axis lies nearest to that of HSE06's largest.", "DD-PBE0": {"overlap_of_the_atoms'_spins": 0.98, "shells_with_the_same_sign_of_a": "7 of 7", "same_strongest_shell": true, "mean_change_in_the_largest_principal_value_percent": 3}, "r²SCAN": {"overlap_of_the_atoms'_spins": 0.98, "shells_with_the_same_sign_of_a": "7 of 7", "same_strongest_shell": true, "mean_change_in_the_largest_principal_value_percent": 7}, "PBEsol": {"overlap_of_the_atoms'_spins": 0.91, "shells_with_the_same_sign_of_a": "7 of 7", "same_strongest_shell": true, "mean_change_in_the_largest_principal_value_percent": 11}}, "host_crystal": {"space_group": "P6_3mc", "primitive_cell_Å": ["3.0779 0.0000 0.0000", "-1.5390 2.6655 0.0000", "0.0000 0.0000 10.0772"], "supercell_matrix": [[0, 4, 0], [2, -1, -1], [-5, -2, 0]], "nearest_image_Å": 12.3}, "run_times": ["a rough start in PBEsol or PBEsol+U, an HSE06 relaxation, and the couplings in HSE06 and then in the three other methods, and in PBEsol on a mesh, in VASP (160 atoms): 6,834 s on 16 vCPUs (Intel Xeon)."]}